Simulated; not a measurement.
{"formula": "BaAl11", "space_group": "I4_1/amd", "property": "optical response and colour of a metal", "method": {"name": "r²SCAN", "program": "dft", "known_error": "In our tests on 21 metals, its reflectance near 633 nm missed the measured one by 4 percentage points in the median, but by 19 to 28 in copper, TiN and AuAl₂, and in an earlier test by 38 in VN."}, "notes": ["The spectrum is that of independent particles, without local fields or spin–orbit coupling. The free electrons' damping isn't calculated, but taken as 0.1 eV. The transitions between bands are smeared by 0.1 eV, and their lifetimes, which would smooth peaks and dips, are left out.", "A reflectance is a flat surface's at normal incidence, and the colour is that of its mirror reflection in daylight. They and ε are means over polarisations. The film is free-standing and has that mean ε, and the sunlight is AM1.5G. The sphere is far smaller than the wavelength, and a value for a range is a mean over photon energy.", "The lowest plasmon is taken as the first energy at which ε₁ rises through zero with an ε₂ under 2, or under 5 if that zero is sharp. The strongest peak of energy loss can lie far higher. Over 8 eV ε₁ often grazes zero, so the plasmon can be many eV wide, and another zero could have counted. Its energy hasn't been tested against measurement."], "structure": {"origin_choice": 2, "cell": {"a": 11.186, "c": 7.249}, "sites": [["Ba", "4a", 0, 0.75, 0.125], ["Al", "4b", 0, 0.25, 0.375], ["Al", "8d", 0, 0, 0.5], ["Al", "32i", 0.1248, 0.0436, 0.1838]], "relaxed_in": "r²SCAN", "starting_structure": "a calculated one from the Alexandria database"}, "values": {"unscreened_plasma_energy_of_free_electrons_eV": 5.59, "least_unscreened_plasma_energy_over_polarisations_eV": 5.33, "polarisation_of_plasmon_and_onset": "along c", "lowest_plasmon_eV": 13.21, "interband_onset_eV": null, "reflectance_percent": {"450 nm": 82, "550 nm": 83, "633 nm": 84, "650 nm": 84}, "permittivity_at_633_nm": {"ε1": -37, "ε2": 25}, "interband_ε2": {"0.5 eV": 244, "0.75 eV": 141, "1 eV": 95, "1.25 eV": 62, "1.5 eV": 47, "2 eV": 24, "3 eV": 9.6, "5 eV": 2.6}, "plasmonic_quality_−ε1/ε2_at_633_nm": 1.5, "colour_CIELAB": {"L*": 93, "a*": 1, "b*": 1, "C*": 1}, "sunlight_absorbed_by_an_opaque_piece_percent": 16, "daylight_through_a_10_nm_film_percent": 12, "width_of_hyperbolic_range_eV": 0.0, "absorption_of_a_small_sphere_in_water_um2_per_um3": {"400 to 700 nm": 5.7, "700 to 1350 nm": 1.3}, "mean_interband_ε2_from_800_to_2500_nm": 106}, "ground_state": {"method": "r²SCAN", "program": "dft", "energy_above_hull_meV_per_atom": 47, "magnetic_order": "none"}, "notes_on_the_results": {"notes": ["The free electrons' plasma energy is 5.59 eV (5.3 across c and 6.1 along c). The plasmon is given for light polarised along c, where the crystal conducts best. With the transitions between bands, the lowest plasmon lies at 13.21 eV, where that polarisation's ε₁ rises through zero and ε₂, with the free electrons' part, is 0.10.", "For light polarised along c, the ε₂ of the transitions between bands is already over 1 at 0.3 eV, the lowest energy that is looked at, so no onset is given. A clear window, in which it stays under 1 just above the plasmon, is looked for only where the plasmon lies under 5 eV.", "The absorption of a small sphere of it in water has no strong, clear peak between 0.5 and 5 eV, but rises to 62 μm² per μm³ by 5 eV. The sphere's plasmon needs ε₁ near −3.5 and a small ε₂."]}, "run_times": {"this_property": ["r²SCAN single point with independent-particle optics (24 atoms, 160 k-points, 80-point k-mesh for the optics, 187 bands, k·p interpolation between the k-points): 39 s on 16 vCPUs (AMD EPYC)."]}}